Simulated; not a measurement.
{"material": "amorphous SiO₂/largely crystalline HfO₂ with an oxide layer of 50% Ta and 50% Tl", "family": "dipole layers between amorphous silica and largely crystalline hafnia", "design": {"dopant": "Tl", "codopant": "Ta", "share": 50}, "added_cations_1e14_per_cm2": {"Ta": 3.63, "Tl": 3.63}, "method": "Learned potentials made this structure. NEP89 quenched the two films, and PET-MAD relaxed them, and then, with every mass set to 25 u, melted the middle of the stack at 5000 K, held it at 3200 K for 4.5 ps, cooled it to 1400 K in 9 ps and then to 100 K, and relaxed it. r²SCAN at 500 eV (PAW, Γ point, dipole correction) then relaxed it for up to 12 steps, towards 0.12 eV/Å. Atoms tagged 0 stayed where the potentials put them, and those tagged 2 moved as one body. The undoped stacks' and crystalline oxides' values were calculated beforehand in the DFT code, with the same PAW files. A threshold shift is the vacuum step of a blank, which is the same stack with a layer of HfO₂, less this stack's.", "check_against_measurements": "This method missed its check: for six elements, differences between mean shifts were 0.32 V off, where 0.25 was allowed and predicting no change gives 0.44. That supports a large change's direction, and not its size. The other quantities are unchecked. No measured shift was compared for Tl.", "limits": "There is no silicon channel, gate metal or fixed charge, and the layer was put at the interface by hand. The potentials have no explicit long-range electrostatics. PET-MAD's energies favour large dipoles more than r²SCAN's do, so it probably exaggerates differences between layers. The slab's free faces can set its gap. The melt's height is fixed by an assumed volume for each oxide, which the added thickness mostly repeats.", "note": "This is one small glass. Its step scatters from glass to glass by 0.6 to 1.2 V, depending on the layer, so only the mean of many is a prediction. A state's shares are as the DFT code divides it among the atoms, and another division would give other shares.", "zero_of_the_shifts": "The blank only adds HfO₂ to HfO₂, which should shift nothing, yet its vacuum step lies 0.26 ± 0.05 V from that of the stack with no layer, for an unknown cause. So the zero of these shifts is unsure by about that much, and those from the blank were mostly more negative than the measured ones.", "threshold_shift_of_all_cells_V": {"mean": -0.627, "standard_error": 0.073, "cells": 128, "mean_from_the_stack_with_no_layer": -0.362}, "r2SCAN": {"vacuum_step_hafnia_less_silica_eV": -0.459, "slab_gap_eV": 3.412, "highest_filled_state_shares": {"O": 0.93, "Si": 0.03, "Hf": 0.0, "Tl": 0.02, "Ta": 0.01}, "lowest_empty_state_shares": {"O": 0.3, "Si": 0.02, "Hf": 0.01, "Tl": 0.67, "Ta": 0.01}, "threshold_shift_V": -1.318, "largest_force_left_eV_per_angstrom": 0.081, "dopants": {"Ta": {"effective_coordination_number": 5.13, "oxygen_bond_angstrom": 1.949, "share_of_its_oxygens_on_Si": 0.62, "share_of_its_oxygens_on_Hf": 0.33}, "Tl": {"effective_coordination_number": 5.28, "oxygen_bond_angstrom": 2.834, "share_of_its_oxygens_on_Si": 0.95, "share_of_its_oxygens_on_Hf": 0.09}}, "Si_O_Si_bridges": 39, "oxygens_on_one_Si": 19, "O_O_bonds": 0}, "structure_from_the_learned_potentials": {"cell_angstrom": [10.5, 10.5, 30.0], "elements": "O O Si O Si Si Si O O O O Si O O O O O O O Si O Si O Si O Si Si O O Si O Si O O O O O Si O O Si O Si Si O O Si O O O O Si Si O O O Si O Si O O O O O O O O Si O Si Si O O O O O Hf O O Hf Hf Hf O O Hf O O O O O Hf O O Hf Hf Hf Hf O O O O O Hf O Hf O O O Hf O O O O O O O Hf Hf Hf Hf Hf O Hf Hf O O O O O O Hf O O Hf O O O Hf O O Hf O O O Tl O O Ta O O O Tl O O O Tl Ta Ta O O Ta Tl O O", "tags": "10101110010010010110101010010010010000111011101000000100111001110110001011212111111121122221121212111121122121122222111111212111111121111221111111111111111111111111", "positions_angstrom": [[3.482, 1.596, 10.406], [4.858, 1.587, 7.878], [5.04, 6.888, 9.763], [4.294, 5.002, 6.956], [1.111, 3.002, 13.853], [3.748, 2.093, 12.084], [3.033, 4.407, 17.502], [9.667, 4.363, 6.36], [8.791, 8.791, 8.504], [2.237, 2.406, 12.788], [9.619, 6.216, 8.024], [8.195, 3.984, 6.981], [1.047, 4.644, 13.742], [8.882, 0.385, 5.409], [7.023, 5.058, 6.625], [10.226, 2.459, 13.231], [2.601, 3.229, 6.144], [4.435, 0.854, 12.865], [8.267, 2.413, 10.685], [2.325, 1.642, 6.245], [6.352, 8.916, 12.808], [7.65, 1.052, 6.255], [5.074, 6.662, 13.346], [9.894, 7.629, 8.76], [4.545, 6.002, 10.989], [5.708, 5.776, 7.213], [1.197, 8.036, 6.484], [9.965, 6.513, 12.677], [0.794, 8.129, 8.082], [0.125, 5.529, 6.93], [5.8, 8.214, 10.292], [8.999, 10.402, 8.509], [2.305, 1.253, 7.848], [7.41, 6.086, 12.202], [0.942, 1.291, 5.502], [7.701, 0.554, 7.807], [5.988, 5.991, 8.8], [3.509, 1.893, 8.755], [6.966, 10.418, 10.726], [8.299, 8.149, 11.309], [5.397, 4.453, 15.88], [0.524, 9.231, 5.632], [6.874, 8.882, 11.289], [5.894, 7.863, 13.99], [8.981, 2.829, 15.578], [8.339, 3.732, 8.578], [0.083, 5.932, 14.053], [3.242, 3.494, 8.764], [4.696, 9.592, 7.321], [5.389, 7.23, 6.551], [7.774, 2.646, 6.202], [4.857, 0.524, 6.62], [4.173, 8.086, 7.229], [9.017, 5.01, 10.673], [3.883, 7.493, 8.722], [3.593, 0.827, 5.636], [7.922, 3.924, 10.156], [3.766, 5.608, 18.39], [8.889, 6.523, 11.425], [1.544, 5.079, 7.59], [6.196, 0.616, 5.721], [8.59, 0.654, 12.615], [4.896, 8.971, 14.733], [10.135, 7.204, 10.295], [0.556, 6.672, 5.863], [9.402, 0.321, 10.029], [5.772, 4.512, 14.349], [10.387, 0.167, 5.989], [2.803, 8.039, 6.368], [2.924, 4.26, 7.36], [8.231, 0.867, 11.075], [10.269, 0.291, 7.599], [4.921, 2.868, 21.335], [8.386, 0.954, 21.819], [5.985, 4.57, 22.767], [4.918, 9.807, 21.15], [1.71, 6.317, 23.744], [4.927, 6.284, 21.028], [6.585, 4.447, 19.048], [8.688, 8.084, 19.646], [1.628, 6.322, 19.331], [1.633, 9.935, 19.879], [8.82, 4.914, 17.556], [8.436, 8.096, 21.742], [9.396, 1.068, 23.522], [5.746, 1.22, 19.281], [0.492, 1.108, 20.484], [5.984, 1.07, 22.774], [8.182, 2.818, 23.869], [3.04, 8.068, 23.706], [6.873, 6.322, 22.149], [5.485, 10.488, 16.918], [9.388, 5.616, 15.103], [1.711, 9.814, 23.748], [3.845, 8.025, 21.814], [6.874, 2.819, 22.15], [1.715, 2.699, 19.734], [8.18, 6.312, 23.864], [2.459, 8.052, 20.126], [7.378, 6.472, 20.19], [7.69, 9.844, 20.052], [7.137, 7.443, 14.963], [9.397, 4.568, 23.509], [10.3, 3.592, 19.406], [6.701, 2.576, 18.319], [3.036, 1.066, 23.695], [10.459, 2.81, 22.806], [10.099, 6.463, 19.692], [6.874, 9.82, 22.152], [8.397, 4.684, 21.759], [2.578, 6.345, 21.962], [8.179, 9.814, 23.875], [10.458, 6.316, 22.808], [10.458, 9.814, 22.817], [5.983, 8.07, 22.776], [0.671, 4.563, 24.582], [3.829, 4.575, 21.816], [3.994, 1.114, 21.887], [4.674, 10.155, 18.774], [8.629, 4.712, 19.698], [0.809, 8.243, 16.192], [6.128, 5.724, 16.703], [9.396, 8.068, 23.518], [5.701, 6.367, 18.764], [3.038, 4.57, 23.694], [1.171, 10.113, 15.698], [5.925, 3.092, 16.581], [10.196, 9.473, 19.305], [8.598, 1.875, 18.047], [6.883, 1.092, 14.637], [10.149, 3.314, 17.153], [2.459, 9.813, 21.872], [0.67, 1.068, 24.591], [2.114, 1.077, 16.588], [2.71, 10.137, 18.035], [3.712, 1.327, 15.424], [2.358, 4.566, 20.221], [1.71, 2.815, 23.742], [0.669, 8.062, 24.589], [9.42, 7.899, 16.486], [9.067, 0.944, 19.853], [7.84, 2.724, 20.271], [1.407, 4.716, 17.565], [2.468, 2.733, 21.855], [3.557, 9.196, 12.189], [1.204, 2.644, 15.455], [3.13, 2.88, 18.098], [8.351, 2.21, 13.923], [1.041, 7.129, 14.587], [7.468, 3.473, 13.024], [1.623, 7.436, 17.712], [0.03, 9.197, 12.429], [4.475, 3.523, 12.169], [0.79, 1.786, 17.944], [5.13, 8.249, 18.899], [0.482, 2.681, 10.465], [5.238, 0.336, 15.105], [8.12, 6.51, 16.336], [3.082, 0.966, 20.02], [7.561, 7.369, 18.008], [5.884, 4.953, 12.442], [2.224, 5.45, 11.155], [6.454, 4.212, 10.654], [3.769, 4.515, 16.059]]}, "structure_after_r2SCAN": {"cell_angstrom": [10.5, 10.5, 30.0], "elements": "O O Si O Si Si Si O O O O Si O O O O O O O Si O Si O Si O Si Si O O Si O Si O O O O O Si O O Si O Si Si O O Si O O O O Si Si O O O Si O Si O O O O O O O O Si O Si Si O O O O O Hf O O Hf Hf Hf O O Hf O O O O O Hf O O Hf Hf Hf Hf O O O O O Hf O Hf O O O Hf O O O O O O O Hf Hf Hf Hf Hf O Hf Hf O O O O O O Hf O O Hf O O O Hf O O Hf O O O Tl O O Ta O O O Tl O O O Tl Ta Ta O O Ta Tl O O", "tags": "10101110010010010110101010010010010000111011101000000100111001110110001011212111111121122221121212111121122121122222111111212111111121111221111111111111111111111111", "positions_angstrom": [[3.423, 1.57, 10.379], [4.858, 1.587, 7.878], [5.029, 6.89, 9.736], [4.294, 5.002, 6.956], [0.918, 3.148, 13.653], [3.595, 2.154, 12.016], [2.721, 4.639, 17.271], [9.667, 4.363, 6.36], [8.791, 8.791, 8.504], [2.059, 2.491, 12.632], [9.619, 6.216, 8.024], [8.195, 3.984, 6.981], [0.942, 4.791, 13.532], [8.882, 0.385, 5.409], [7.023, 5.058, 6.625], [10.026, 2.65, 13.011], [2.601, 3.229, 6.144], [4.249, 0.913, 12.827], [8.219, 2.445, 10.677], [2.325, 1.642, 6.245], [6.198, 9.05, 12.697], [7.65, 1.052, 6.255], [4.858, 6.814, 13.177], [9.894, 7.629, 8.76], [4.439, 5.989, 10.9], [5.708, 5.776, 7.213], [1.197, 8.036, 6.484], [9.738, 6.627, 12.695], [0.794, 8.129, 8.082], [0.125, 5.529, 6.93], [5.77, 8.229, 10.232], [8.999, 10.402, 8.509], [2.305, 1.253, 7.848], [7.204, 6.202, 12.001], [0.942, 1.291, 5.502], [7.701, 0.554, 7.807], [5.988, 5.991, 8.8], [3.509, 1.893, 8.755], [6.91, 10.476, 10.621], [8.244, 8.254, 11.282], [5.117, 4.649, 15.714], [0.524, 9.231, 5.632], [6.808, 8.953, 11.22], [5.685, 7.989, 13.854], [8.754, 2.919, 15.402], [8.339, 3.732, 8.578], [-0.024, 6.034, 14.0], [3.242, 3.494, 8.764], [4.696, 9.592, 7.321], [5.389, 7.23, 6.551], [7.774, 2.646, 6.202], [4.857, 0.524, 6.62], [4.173, 8.086, 7.229], [8.916, 5.052, 10.679], [3.883, 7.493, 8.722], [3.593, 0.827, 5.636], [7.845, 3.948, 10.141], [3.44, 5.846, 18.161], [8.757, 6.596, 11.385], [1.544, 5.079, 7.59], [6.196, 0.616, 5.721], [8.485, 0.672, 12.579], [4.687, 9.092, 14.592], [10.07, 7.22, 10.299], [0.556, 6.672, 5.863], [9.384, 0.354, 10.021], [5.565, 4.685, 14.198], [10.387, 0.167, 5.989], [2.803, 8.039, 6.368], [2.924, 4.26, 7.36], [8.179, 0.893, 11.027], [10.269, 0.291, 7.599], [4.589, 3.094, 21.105], [8.049, 1.169, 21.585], [5.648, 4.797, 22.531], [4.587, 10.024, 20.918], [1.373, 6.544, 23.508], [4.59, 6.51, 20.815], [6.251, 4.661, 18.882], [8.382, 8.302, 19.436], [1.344, 6.558, 19.208], [1.317, 10.162, 19.646], [8.462, 5.078, 17.384], [8.108, 8.311, 21.515], [9.058, 1.295, 23.286], [5.419, 1.433, 19.081], [0.168, 1.336, 20.251], [5.646, 1.297, 22.538], [7.844, 3.045, 23.632], [2.703, 8.295, 23.469], [6.536, 6.549, 21.913], [5.238, 10.65, 16.73], [9.36, 5.641, 15.11], [1.373, 10.041, 23.511], [3.527, 8.258, 21.596], [6.537, 3.046, 21.913], [1.41, 2.912, 19.504], [7.842, 6.539, 23.628], [2.189, 8.305, 19.908], [7.054, 6.71, 19.955], [7.346, 10.042, 19.824], [6.962, 7.522, 14.748], [9.06, 4.795, 23.273], [10.008, 3.836, 19.175], [6.398, 2.782, 18.148], [2.699, 1.293, 23.459], [10.122, 3.037, 22.569], [9.79, 6.684, 19.506], [6.537, 10.047, 21.916], [8.045, 4.916, 21.539], [2.208, 6.572, 21.702], [7.842, 10.041, 23.638], [10.121, 6.542, 22.572], [10.12, 10.041, 22.581], [5.646, 8.297, 22.54], [0.333, 4.79, 24.345], [3.514, 4.796, 21.593], [3.655, 1.339, 21.656], [4.389, 10.345, 18.554], [8.326, 4.933, 19.499], [0.605, 8.446, 16.011], [5.841, 5.926, 16.512], [9.058, 8.295, 23.281], [5.39, 6.56, 18.519], [2.701, 4.797, 23.457], [0.904, 10.316, 15.446], [5.617, 3.283, 16.411], [9.874, 9.694, 19.094], [8.278, 2.058, 17.856], [6.64, 1.26, 14.452], [9.896, 3.568, 16.947], [2.128, 10.051, 21.646], [0.333, 1.295, 24.355], [1.837, 1.276, 16.379], [2.41, 10.332, 17.81], [3.47, 1.484, 15.272], [2.074, 4.771, 19.981], [1.372, 3.042, 23.506], [0.332, 8.289, 24.353], [9.214, 8.067, 16.195], [8.753, 1.131, 19.623], [7.544, 2.945, 20.059], [1.096, 4.93, 17.299], [2.141, 2.958, 21.63], [3.444, 9.227, 11.994], [0.976, 2.828, 15.247], [2.814, 3.116, 17.87], [8.154, 2.325, 13.767], [0.943, 7.247, 14.486], [7.281, 3.624, 12.909], [1.292, 7.655, 17.587], [-0.087, 9.34, 12.501], [4.338, 3.565, 12.074], [0.493, 2.009, 17.714], [4.87, 8.449, 18.664], [0.387, 2.786, 10.325], [4.994, 0.492, 14.909], [7.926, 6.666, 16.17], [2.754, 1.192, 19.782], [7.337, 7.572, 17.759], [5.706, 5.036, 12.307], [1.993, 5.679, 11.067], [6.344, 4.188, 10.554], [3.489, 4.737, 15.84]]}, "run_times": ["melt and quench of 2 cells with the learned potential PET-MAD, 64 runs (164 atoms): 2,117 to 5,622 s each on 4 vCPUs (AMD EPYC, Intel Xeon).", "r²SCAN relaxation, 128 runs (164 atoms): 115 to 777 s each on 16 vCPUs (AMD EPYC, Intel Xeon).", "HSE06 single point, 4 runs (164 atoms): 643 to 810 s each on 16 vCPUs (AMD EPYC)."]}